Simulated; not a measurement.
{"formula": "BaPt2O6", "space_group": "P-31m", "property": "electric field gradients and quadrupole couplings", "method": {"name": "r²SCAN", "program": "dft", "known_error": "In our tests on 74 crystals, none a known magnet or with a U, 83 quadrupole couplings lay typically 10% from the measured ones, but small ones can be far off, and in four salts with nearly degenerate d orbitals Fe's Mössbauer splittings were mostly 1.6 to 3 times too large."}, "notes": ["The gradients are for atoms at rest. Vzz is the tensor's principal value of largest size. A coupling is the size of eQVzz/h, for the isotope's tabulated quadrupole moment Q (Stone, IAEA, INDC(NDS)-0833, 2021).", "Spin–orbit coupling is left out, which can move the gradients at and beside Pt. In our tests it moved some heavy elements' by next to nothing, and Bi's in Bi₂Se₃ by over half.", "The gradients are those of the magnetic state, whose order, uneven filling of the orbitals or slight distortion can give a site a gradient or an asymmetry that the structure's symmetry forbids. Where it makes a site's atoms differ, the largest is given. An NQR line leaves out the hyperfine field of that order, which would split it.", "The remaining notes are on the crystal's structure and ground state.", "Without a U, r²SCAN can turn an insulating oxide or halide with moments into a metal.", "The magnetic orders were compared without spin–orbit coupling, which is strong on Pt, and can change which is lowest.", "r²SCAN can give a metal moments that are too large, or that the real one lacks, and can choose the wrong order."], "caution": "Some of these results are doubtful; see the notes after them.", "structure": {"cell": {"a": 5.273, "c": 5.731}, "sites": [["Ba", "1a", 0, 0, 0], ["Pt", "2d", "1/3", "2/3", 0.5], ["O", "6k", 0.3779, 0, 0.3107]], "relaxed_in": "r²SCAN", "starting_structure": "a calculated one from the Open Quantum Materials Database"}, "values": {"sites": {"Ba": {"Vzz_1e21_V_per_m2": -9.65, "asymmetry": 0.0, "isotope": "137Ba", "quadrupole_coupling_size_MHz": 55.1, "highest_NQR_line_MHz": 27.5}, "Pt": {"Vzz_1e21_V_per_m2": null}, "O": {"Vzz_1e21_V_per_m2": -10.4, "asymmetry": 0.65, "Vzz_axis": "at 86° to its shortest bond (to Pt)", "isotope": "17O", "quadrupole_coupling_size_MHz": 6.45, "highest_NQR_line_MHz": 1.81}}}, "ground_state": {"method": "r²SCAN", "program": "dft", "energy_above_hull_meV_per_atom": 45, "magnetic_order": "antiferromagnetic"}, "notes_on_the_results": {"notes": ["In 10²¹ V/m², Vzz comes out as −9.34 (asymmetry 0.00) at Pt. That isn't given as a value, since it's what is left of large parts that cancel, on which our codes have disagreed.", "By Löwdin's projections, O's p orbital along the axis of Vzz holds 1.78 electrons, and the two across it 1.54 each on average. These counts move charge from anions to cations, so they compare only between sites with like neighbours, and to about 0.03 electron. In our tests such counts followed large changes of a gradient, but not always those of about 10%.", "At Ba, a coarser mesh of k-points may change the gradient by up to a quarter, or by 0.04 × 10²¹ V/m² where it is small.", "The remaining notes are on the crystal's structure and ground state.", "The Pt ions lie on a symmetry axis and, by a rough count from the net moment, may have their d level partly filled, and no run started from a Jahn–Teller distortion that alternates from ion to ion. So r²SCAN could have missed a gap that needs such a distortion, or an order of the orbitals or charges.", "Spin–orbit coupling takes the ground state's density of states at the Fermi level from 0.08 to 0.40 per eV per atom."]}, "run_times": {"this_property": ["r²SCAN single point with electric field gradients, 2 runs (18 atoms, spin-polarised): 18 s (384 k-points) and 26 s (726 k-points) on 16 vCPUs (AMD EPYC).", "r²SCAN single point (18 atoms, 384 k-points, spin-polarised): 29 s on 16 vCPUs (AMD EPYC).", "Together these used 19 vCPU-minutes."]}}